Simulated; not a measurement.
{"property": "migration barrier, by several methods", "host": "BN", "host_structure": "zinc-blende", "defect": "interstitial Ni", "charge": 2, "unpaired_electrons": 2, "definition": "The highest point of the lowest path that was found on which the guest can travel without end in at least one direction, counted from the defect's lowest form (a form is a relaxed local minimum), at a fixed charge and spin. As for diffusion in equilibrium, the path needn't pass through that form, though a guest that starts there has to get out of it first. The guest may take a host atom's site while that atom stays beside it (within 3.3 Å for the lowest form, unless the path has a lower one, and about 4.7 Å on the way, or 0.3 Å more in the larger cell). It leaves out the energy to form the defect, and any trapping at others. That path is r²SCAN's, for travel in all three dimensions. A rough first look in r²SCAN tried the charges +2, +1 and 0. This one was taken as the lowest of those over part of the gap. It needn't be the stable one at a given Fermi level.", "in_every_method": "The structures are r²SCAN's, in fixed supercells on the host's r²SCAN lattice, and the other methods' values are at those. A method shares the doubts of those that it builds on. There is no zero-point, thermal or spin–orbit term, and the two functionals have no added dispersion term. The number of unpaired electrons is held. A charged cell has a uniform background, and no correction, which would nearly cancel in a barrier.", "check_against_measurements": "Only the two functionals were set against measurements of anything like this defect. The search can miss a lower form or path, which no later method would mend, and a measured barrier can include trapping or be along a harder direction.", "methods": [{"method": "r²SCAN", "program": "dft", "how": "Plane-wave PAW DFT, on the host's r²SCAN lattice, with the supercell fixed and all atoms free. Forms were relaxed from many starts and joined by climbing-image elastic bands, in r²SCAN at 420 eV, in 128 sites with one mean-value k-point. The search then went on from its low forms and hops in 432 sites with the Γ point. In all it took 105 relaxations and 88 bands in r²SCAN. r²SCAN's barrier is from single points on the deciding structures, at 520 eV with one mean-value k-point. Those runs were made earlier, and aren't among the times below.", "known_error": "It missed 10 loosely measured barriers of interstitials, most in nitrides, by 0.43 eV on average (at worst 1.15 too low).", "barrier_eV": 1.27}, {"method": "HSE06", "program": "dft", "how": "r²SCAN's value, plus the change from r²SCAN to HSE06 in self-consistent single points, in 128 sites at 520 eV with one mean-value k-point.", "known_error": "With its own structures it did about as well as r²SCAN on those.", "doubts": ["Some of these results are doubtful; see the notes after them."], "barrier_eV": 1.39, "notes_on_the_results": {"doubts": ["In earlier runs, with structures that HSE06 relaxed itself, its barrier was 1.55 eV, so r²SCAN's may not suit this or the later methods."]}}, {"method": "RPA+ on r²SCAN's orbitals", "program": "dft", "how": "r²SCAN's value, plus the change from r²SCAN to exact exchange with random-phase correlation and a local short-range correction, evaluated once on r²SCAN's orbitals. That is for the whole cell of 128 sites at 500 eV, without the cores' correlation, at the one k-point (½, ½, 0).", "known_error": "It wasn't checked on this sort of defect, and was no nearer than r²SCAN to other guests' measured barriers. Another k-point moved its change by up to 0.24 eV in a test with a small gap, and by 0.03 or less in four others.", "barrier_eV": 1.26, "each_run_with_its_scf": ["16.6 minutes on 32 vCPUs, with 27 GiB", "18.4 minutes on 32 vCPUs, with 27 GiB"]}, {"method": "RPA+ on HSE06's orbitals", "program": "dft", "how": "HSE06's value, plus the change from HSE06 to exact exchange with random-phase correlation and a local short-range correction, evaluated once on HSE06's orbitals. That is for the whole cell of 128 sites at 500 eV, without the cores' correlation, at the one k-point (½, ½, 0).", "known_error": "It wasn't checked on this sort of defect, and was no nearer than r²SCAN to other guests' measured barriers. Other k-points moved its change by up to 0.05 eV in five hops in Si and Ge.", "barrier_eV": 1.38, "each_run_with_its_scf": ["24.3 minutes on 32 vCPUs, with 34 GiB", "28.6 minutes on 32 vCPUs, with 34 GiB"]}, {"method": "CCSD(T) embedded in RPA+", "program": "dft", "how": "The value in RPA+ on HSE06's orbitals, plus the change when coupled cluster with singles, doubles and perturbative triples replaces it for a region around the defect, in the same cell and at the same k-point. It keeps about 8 to 11 virtual natural orbitals for each occupied one, with an MP2 correction for more. The rest of the crystal stays in RPA+.", "known_error": "It wasn't checked on this sort of defect, and was no nearer than r²SCAN to other guests' measured barriers. A larger region or more virtual orbitals moved it by up to 0.03 eV in five simple closed-shell hops.", "why_null": "It wasn't run, since a region of whole shells, with all the nearest neighbours of the atoms that change, would have over about 33 occupied orbitals, the limit that was set for these machines' memory.", "barrier_eV": null}], "structures": {"about": "r²SCAN's places in the smaller cell, in Å, of the atoms near the change, at the minimum and then at the saddle, where like atoms are paired by nearness. The saddle needn't lie beside the minimum, so the arrows needn't show a single hop, and an atom's periodic image may be nearer to the guest than the place that is shown.", "unit_cell_ang": [[3.61, 0.0, 0.0], [0.0, 3.61, 0.0], [0.0, 0.0, 3.61]], "supercell_ang": [[0.0, 7.219, 7.219], [7.219, 0.0, 7.219], [7.219, 7.219, 0.0]], "atoms": ["Ni 0.00 0.00 0.00 → -0.55 -0.28 0.13", "B -1.03 -1.04 -1.04 → -0.73 -1.27 -1.28", "N -1.85 -1.85 -1.85 → -1.85 -1.87 -1.88", "N 0.00 0.00 -1.90 → 0.00 -0.03 -1.84", "N 0.00 -1.90 0.00 → 0.03 -1.98 -0.10", "N -1.90 0.00 0.00 → -2.17 0.09 0.04", "B -1.03 1.04 1.04 → -0.80 1.20 1.11", "B 1.04 1.04 -1.03 → 0.95 0.93 -0.89", "B 1.04 -1.03 1.03 → 1.09 -0.88 0.99", "N 0.00 0.00 1.90 → 0.04 0.04 1.89", "N 0.01 1.90 0.00 → 0.03 1.89 0.03", "N 1.91 0.00 0.00 → 1.85 0.01 0.01", "B -0.89 -2.73 -2.74 → -0.89 -2.78 -2.77", "B 0.93 -0.92 -2.75 → 0.96 -0.94 -2.75", "B 0.93 -2.74 -0.93 → 0.98 -2.79 -0.95", "B -2.73 -0.89 -2.73 → -2.73 -0.90 -2.74", "B -2.73 -2.73 -0.89 → -2.73 -2.74 -0.90", "B -2.74 -0.92 0.92 → -2.81 -0.90 0.93", "N 0.01 -1.81 -3.62 → 0.01 -1.82 -3.62", "N 0.01 -3.62 -1.81 → 0.02 -3.65 -1.84", "N -1.80 -1.81 1.81 → -1.79 -1.78 1.78", "B -0.92 0.92 -2.74 → -0.92 0.90 -2.72", "B -0.92 -2.74 0.92 → -0.91 -2.76 0.89", "B -2.74 0.92 -0.92 → -2.80 0.95 -0.94", "N 1.81 -1.81 -1.81 → 1.84 -1.82 -1.82", "B -0.92 -0.92 2.74 → -0.91 -0.90 2.74", "N -1.81 0.00 -3.62 → -1.80 0.00 -3.61", "N -1.81 -3.62 0.00 → -1.81 -3.63 -0.01", "N -3.61 0.00 -1.81 → -3.64 0.00 -1.84", "N -3.61 -1.81 0.00 → -3.63 -1.82 -0.01", "N -1.85 1.85 1.85 → -1.83 1.86 1.85", "B -0.92 2.74 -0.92 → -0.91 2.74 -0.90", "B 0.93 0.93 2.74 → 0.96 0.95 2.76", "B 0.93 2.75 0.92 → 0.95 2.76 0.92", "B 2.75 0.93 0.92 → 2.75 0.93 0.92", "B 2.75 -0.92 -0.93 → 2.74 -0.92 -0.91", "N -1.80 1.81 -1.81 → -1.80 1.80 -1.80", "N 1.81 1.81 1.81 → 1.83 1.82 1.81", "N 1.86 -1.85 1.85 → 1.83 -1.82 1.82", "N 1.86 1.85 -1.85 → 1.80 1.80 -1.80", "B -0.90 -0.90 -4.52 → -0.90 -0.90 -4.52", "B -0.90 -4.52 -0.90 → -0.90 -4.53 -0.91"]}, "run_times": ["r²SCAN single point, in the DFT code, 2 runs (129 atoms): 13 s each on 16 vCPUs (AMD EPYC).", "HSE06 single point, in the DFT code, 2 runs (129 atoms): 54 to 71 s each on 16 vCPUs (AMD EPYC).", "RPA+ single point on r²SCAN's orbitals, in the DFT code, 2 runs (129 atoms): 998 to 1,104 s each on 32 vCPUs (AMD EPYC).", "RPA+ single point on HSE06's orbitals, in the DFT code, 2 runs (129 atoms): 1,458 to 1,721 s each on 32 vCPUs (AMD EPYC)."]}